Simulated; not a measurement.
{"step": "CH3N(CH3)CH2CHN(CH3)CH3* → CH3N(CH3)CH2CN(CH3)CH3* + H*", "face": "Co(0001)", "about": "Part of a network of reactions for the thermal atomic layer deposition of Co on itself. The slab was cut from the crystal at rev-vdW-DF2's lattice (a = 2.478, c = 4.003 Å), and is 6.0 Å thick, with its lowest 50% of atoms held. It's a magnet in rev-vdW-DF2, with up to 1.7 μB on an atom, and the learned potentials that proposed its structures take no spin. In rev-vdW-DF2's tests of this slab with Cl, CO and an adatom, a finer k-mesh than the energies' moved an energy of adsorption by up to 0.02 eV (1.2%), a wider cell (where the site was the same) by 0.01 eV (0.7%), and more held layers by 0.02 eV (0.9%), where the percentages are of those energies' mean size. r²SCAN+rVV10 makes the clean slab a stronger magnet than rev-vdW-DF2 does (1.80 μB an atom against 1.67), and can stand apart on it: counted from CH₄ and H₂, it puts a C atom 0.67 eV higher, against at most 0.13 on the pure metals without spin.", "method": "Plane-wave PAW DFT in our DFT code. rev-vdW-DF2 made the structures and vibrations, from starts that learned potentials proposed, and r²SCAN+rVV10, optB88-vdW and RPBE are single points on those structures. optB88-vdW is close kin to rev-vdW-DF2, so their agreement shows little, and RPBE has no dispersion, so it binds large fragments too weakly. A star marks what is adsorbed. Each fragment is alone in its cell on a clean face, where a film that grows is crowded and rough. Energies are electronic, with no zero-point energy unless they say so. The slab is Co64, with its lowest 32 atoms held, in a cell of 0.85 nm² by 25 Å, with a dipole correction. Its k-mesh is 2×2 shifted for structures and 3×3 shifted for energies, which are extrapolated from a Gaussian smearing of 0.2 eV. Each energy had a search for lower electronic states. rev-vdW-DF2's also tested for a magnet, and the other methods have spin only where it found one. Wavenumbers are with the slab held still, so by the reduced mass the stretch of a bond to one of its atoms is too low, by up to about half where that atom is much the lighter. Reactants and products are each at their lowest found, and apart, from runs that aren't among those timed here. Atoms count as bonded within 1.22 times the sum of their covalent radii plus 0.1 Å, and hollows of different stacking aren't told apart.", "search": "The learned potential PET-MAD began 18 scans and 40 guesses with the bonds half made, and refined the lowest, which it also tried at 24 other places. Another learned potential climbed from 32 copies of the lowest tops. DFT tried 1 of the lowest paths, and a lower one may exist. Moves between sites and conformers are taken to be faster than the step. One calculator jumped between all these structures, which is the likely cause of any warning on its trajectory's energy.", "known_errors": ["Against 15 barriers of small molecules on Ru, Rh, Ir and NiAl, derived from measurements (three are those of functionals that match molecular beams, one of them RPBE), the mean absolute error was 0.41 eV (46% of the mean size) in rev-vdW-DF2, 0.50 (55%) in r²SCAN+rVV10, 0.35 (39%) in optB88-vdW and 0.16 (18%) in RPBE. On average rev-vdW-DF2 put the 7 from the gas 0.56 eV (77%) too low, the 5 splittings on the surface 0.29 eV (31%) too low and the 3 recombinations 0.28 eV (22%) too high. In rev-vdW-DF2, 29 differences between them of over 0.2 eV (0.87 on average) were 58% off, and 86% had the right sign. So rev-vdW-DF2 missed our pass mark (0.2 eV and 25%, with differences under 50% off and 85% right in sign). RPBE met it. Trends between faces are barely tested. No measured case had a halogen, a precursor or a large ligand, or was on Mo or a silicide.", "A random 162 steps were searched again on PET-MAD alone, about three times as hard and from another seed. In rev-vdW-DF2 its top was over 0.1 eV lower (about 14% of a typical barrier) in 24, and that much higher in 11. Only 10 of the lower ones were converged saddles that lead to the products, and those were at most 0.5 eV lower.", "As a test of the program alone, VASP made r²SCAN+rVV10 single points on the same structures for 1099 steps of smaller fragments without spin. Its barriers differed from our DFT code's by a mean 0.004 eV (0.6% of their mean size), and by at most 0.03."], "outcome": "The top is a saddle that was converged on DFT's forces, with a negative curvature along its mode. DFT relaxations from its two sides gave the structures before and after it. Those could stop at 0.05 eV/Å, so either may be a shelf and no true minimum.", "top_above_the_reactants_eV": {"rev-vdW-DF2": 0.42, "r²SCAN+rVV10": 0.61, "optB88-vdW": 0.48, "RPBE": 0.57, "range": "0.19 eV, 37% of their mean size (0.19 eV without RPBE)"}, "reaction_energy_eV": {"rev-vdW-DF2": -0.19, "r²SCAN+rVV10": 0.03, "optB88-vdW": -0.15, "RPBE": -0.09, "range": "0.22 eV, 191% of their mean size (0.22 eV without RPBE)", "signs": "too near zero to tell"}, "rates": {"about": "By transition-state theory, at kT/h over the highest in free energy of the top and the two sides, with no tunnelling, diffusion or count of equivalent paths. Where two fragments meet, a constant is per site, and is to be multiplied by both coverages. The adsorbate's atoms vibrate harmonically on a rigid slab, with imaginary modes and those under 50 cm⁻¹ raised to that, which understates the entropy of what is loosely bound.", "°C": [200, 300, 400], "forward": {"rev-vdW-DF2_zero_point_change_to_the_top_eV": -0.14, "rev-vdW-DF2_prefactor_over_the_top_at_300_°C_per_s": "6.3e+12", "log10_rate_constant_per_s": {"rev-vdW-DF2": [9.7, 10.3, 10.7], "r²SCAN+rVV10": [7.7, 8.6, 9.3], "optB88-vdW": [9.1, 9.8, 10.3], "RPBE": [8.2, 9.0, 9.7], "range": [2.0, 1.7, 1.4], "range_without_RPBE": [2.0, 1.7, 1.4]}}, "backward": {"rev-vdW-DF2_zero_point_change_to_the_top_eV": 0.0, "rev-vdW-DF2_prefactor_over_the_top_at_300_°C_per_s": "6.5e+12", "log10_rate_constant_per_s": {"rev-vdW-DF2": [6.3, 7.5, 8.3], "r²SCAN+rVV10": [6.6, 7.7, 8.5], "optB88-vdW": [6.1, 7.4, 8.2], "RPBE": [5.8, 7.1, 8.0], "range": [0.8, 0.6, 0.5], "range_without_RPBE": [0.5, 0.3, 0.3]}}}, "in_rev-vdW-DF2": {"apart": {"CH3N(CH3)CH2CHN(CH3)CH3*": "N to 1 Co (×2); C to 2 Co; H to 1 Co", "CH3N(CH3)CH2CN(CH3)CH3*": "N to 1 Co (×2); C to 2 Co", "H*": "H to 3 Co"}, "along_the_path": {"before": {"eV_against_the_top_on_the_structures_mesh": -0.4, "parting_C10–H11_Å": 1.15, "bonded": "N to 1 Co (×2); C to 2 Co; H to 1 Co"}, "top": {"eV_against_the_top_on_the_structures_mesh": 0.0, "parting_C10–H11_Å": 1.63, "bonded": "N to 1 Co (×2); C to 2 Co; H to 1 Co"}, "after": {"eV_against_the_top_on_the_structures_mesh": -0.57, "parting_C10–H11_Å": 2.75, "bonded": "N to 1 Co (×2); C to 2 Co; H to 3 Co"}}, "at_the_top": {"bonds_to_the_slab_Å": {"N5–Co(s)": [2.07], "C10–Co(s)": [1.95, 2.0], "H11–Co(s)": [1.51], "N15–Co(s)": [2.21]}, "own_bonds_Å": {"C1–N5": 1.48, "N5–C6": 1.48, "N5–C10": 1.5, "C10–C12": 1.53, "C12–N15": 1.49, "N15–C16": 1.48, "N15–C20": 1.48}, "bader_charge_e": -0.39, "bader_charges_e": {"C1": 0.29, "N5": -0.93, "C6": 0.28, "C10": -0.03, "C12": 0.3, "N15": -0.93, "C16": 0.28, "C20": 0.29}, "work_function_eV": {"clean": 5.21, "with_it": 3.33}, "d_band_centre_of_the_bonded_atoms_when_clean_eV": -1.39, "moment_of_the_cell_μB": {"clean": 106.89, "with_it": 105.13}, "largest_move_of_a_slab_atom_Å": 0.15, "wavenumbers_cm-1": "848i 79 97 107 131 162 189 198 207 254 265 283 293 305 323 373 428 449 464 504 524 575 617 782 851 910 930 974 988 997 1026 1068 1075 1114 1128 1139 1150 1192 1218 1256 1321 1366 1375 1393 1398 1408 1410 1416 1420 1428 1430 1436 1440 1441 1885 2821 2860 2867 2873 2878 2944 2956 2959 2959 2964 2996 3001 3002 3003", "structure_Å": "C1 0.00 0.00 2.89; H2 -0.45 0.25 3.87; H3 0.97 -0.49 3.05; H4 -0.66 -0.70 2.35; N5 0.22 1.22 2.09; C6 1.13 2.10 2.86; H7 2.12 1.62 2.92; H8 0.75 2.28 3.88; H9 1.25 3.07 2.34; C10 -1.01 1.92 1.59; H11 -2.04 0.65 1.54; C12 -1.69 2.73 2.70; H13 -1.09 3.63 2.88; H14 -1.72 2.17 3.66; N15 -3.06 3.17 2.34; C16 -4.05 2.22 2.90; H17 -5.06 2.53 2.59; H18 -3.99 2.20 4.01; H19 -3.88 1.21 2.51; C20 -3.32 4.49 2.95; H21 -2.60 5.23 2.56; H22 -3.24 4.43 4.06; H23 -4.34 4.82 2.67; Co(s) 0.70 0.99 0.09; Co(s) -1.85 1.02 0.08; Co(s) -0.60 3.13 0.05; Co(s) -3.12 3.21 0.13"}}, "run_times": ["a search for a fragment's poses with the learned potential PET-MAD (87 atoms): 512 s on 16 vCPUs (AMD EPYC).", "a search for a step's saddles with the learned potential PET-MAD (87 atoms): 723 s on 16 vCPUs (Intel Xeon).", "rev-vdW-DF2 search for a saddle and its ends in our DFT code, with the learned potential PET-MAD choosing the steps (87 atoms): 645 s on 16 vCPUs (Intel Xeon).", "rev-vdW-DF2 relaxation of a slab in our DFT code (64 atoms): 82 s on 16 vCPUs (Intel Xeon).", "rev-vdW-DF2 single point on a slab in our DFT code, with a search for lower electronic states, 3 runs (64 to 87 atoms): 125 to 431 s each on 16 vCPUs (AMD EPYC, Intel Xeon).", "r²SCAN+rVV10 single point on a slab in our DFT code, with a search for lower electronic states, 2 runs (64 to 87 atoms): 301 to 419 s each on 16 vCPUs (AMD EPYC).", "optB88-vdW single point on a slab in our DFT code, with a search for lower electronic states, 2 runs (64 to 87 atoms): 136 to 315 s each on 16 vCPUs (AMD EPYC).", "RPBE single point on a slab in our DFT code, with a search for lower electronic states, 2 runs (64 to 87 atoms): 103 to 145 s each on 16 vCPUs (AMD EPYC).", "searches for saddles and their ends with a learned potential, and not DFT (87 atoms): 17 s on one shared H100.", "rev-vdW-DF2 force constants of an adsorbate by finite differences in our DFT code, 4 runs (87 atoms): 741 to 2,519 s each on 16 vCPUs (AMD EPYC, Intel Xeon)."]}